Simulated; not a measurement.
{"material": "amorphous Sn₆₇Ga₁₇Hf₁₆ oxide", "family": "amorphous oxide semiconductors", "design": {"base": "Sn", "second": "Ga", "second_percent": 17, "third": "Hf", "third_percent": 16, "fourth": null, "fourth_percent": 0}, "nominal_atomic_percent": {"Ga": 5.83, "Hf": 5.49, "O": 65.69, "Sn": 22.98}, "method": "The learned potential PET-MAD-S 1.6 cooled 6 melts of about 100 atoms (starting temperature 3400 to 4000 K) at 75 to 87 K/ps, with its pressure corrected to DFT's, to 45% of their starting temperature, and then to 300 K in a few ps. r²SCAN+rVV10 then relaxed each glass's atoms and volume at 0 K. Springs kept the hot anions from pairing. So fast a quench leaves more disorder than a real glass has, and the composition may really crystallise or unmix. VASP then calculated the cells in r²SCAN+rVV10 at one k-point, without spin. A cell counts as relaxed if no force is over 0.15 eV/Å. A learned potential proposes how the ions follow a strain or a field, and directions in which it slides are pinned. That can leave one cell's modulus a fifth too high. The moduli are Voigt's averages, an upper bound. Neighbours are counted within 1.32 times the cation's usual distance to its three nearest anions, and their means are over the cations. The mean bond length averages each kind of bond's median. The formation energy is from the elements' crystals and molecules, whose runs had their own cutoff and k-meshes, with no correction. The electrons' responses are plain r²SCAN's. ε∞ is from our DFT code, by perturbation theory on a 3×3×3 mesh, with the cells as VASP had relaxed them. The ions' part of κ is VASP's, with Born charges from a finite field at one k-point. The spectrum is VASP's, of independent electrons on a 3×3×3 mesh, with the empty bands raised by HSE06's shift. Tauc's line is fitted where α is 30,000 to 200,000 per cm, and no gap is given where it ends well below the cells' lowest transitions. The index is at 633 nm, from our DFT code's ε∞, with that spectrum's dispersion.", "check_against_measurements": {"summary": "Against measurements on dense films and bulk glasses of oxides and oxynitrides, this method's mean error, and its root-mean-square error in a change, were: density 1% low and 5% (45 cases); Young's modulus 18% low and 21% (29 cases); index 1% high and 3% (34 cases); dielectric constant κ 3% low and 37% (76 cases); Tauc gap 13% low and 23% (31 cases, and 1 with no value). Over amorphous materials of all sorts, they were 1% high and 2% for 50 bond lengths, and 1% high and 13% for 53 coordination numbers. No formation energy or thermal conductivity was compared. Those cases had ε∞ from VASP's finite field at one k-point, so the index and κ with our DFT code's ε∞ haven't been compared with measurements.", "properties": {"density": {"bar": "met", "least_change_taken_as_resolved": "12%"}, "Young's modulus": {"bar": "missed, with an error in a change of 21% (23% among films), against a bar of 11% and 64% for predicting no change", "least_change_taken_as_resolved": "26%"}, "refractive index": {"bar": "missed, with an error in a change of 4.1% among films, against a bar of 3.5% and 19% for predicting no change", "least_change_taken_as_resolved": "7%"}, "dielectric constant κ": {"bar": "missed, with an error in a change of 37% (45% among films), against a bar of 15% and 90% for predicting no change", "least_change_taken_as_resolved": "57%"}, "mean bond length": {"bar": "missed, with an error in a change of 2.7% among films, against a bar of 2% and 22% for predicting no change", "least_change_taken_as_resolved": "4%"}, "mean coordination number": {"bar": "missed, with an error in a change of 13% (15% among films), against a bar of 10% and 69% for predicting no change", "least_change_taken_as_resolved": "17%"}}}, "density_g_per_cm3": {"mean": 6.821, "standard_error": 0.107, "cells": 6}, "youngs_modulus_gpa": {"mean": 126.456, "standard_error": 3.435, "cells": 6}, "refractive_index": {"mean": 2.099, "standard_error": 0.016, "cells": 4}, "static_dielectric_constant": {"mean": 15.574, "standard_error": 1.037, "cells": 4}, "tauc_gap_ev": {"mean": 2.718, "standard_error": 0.04, "cells": 4}, "mean_coordination": {"mean": 5.758, "standard_error": 0.061, "cells": 6}, "mean_bond_length_angstrom": {"mean": 2.052, "standard_error": 0.004, "cells": 6}, "formation_energy_ev_per_atom": {"mean": -2.086, "standard_error": 0.015, "cells": 6}, "reuss_lower_bound_on_youngs_modulus_gpa": 118.038, "neighbours": {"Ga": {"O": {"number": 4.806, "median_distance_angstrom": 1.911}}, "Hf": {"O": {"number": 6.424, "median_distance_angstrom": 2.119}}, "O": {"Ga": {"number": 0.437, "median_distance_angstrom": 1.911}, "Hf": {"number": 0.535, "median_distance_angstrom": 2.119}, "Sn": {"number": 2.038, "median_distance_angstrom": 2.065}}, "Sn": {"O": {"number": 5.848, "median_distance_angstrom": 2.065}}}, "spectrum": {"note": "Near and below the gap it includes the defect states that so fast a quench leaves.", "photon_energy_ev": [1.7, 2.2, 2.7, 3.2, 3.7, 4.2, 4.7, 5.2, 5.7], "epsilon_2": [0.0, 0.0, 0.015, 0.098, 0.324, 0.704, 0.99, 1.277, 1.522]}, "notes_on_the_results": {"remarks": ["HSE06's highest filled and lowest empty levels at Γ, which may be a defect's, lie 2.41, 2.74, 2.55, 2.48 eV apart in the cells. It puts the six levels on each side of the gap 1.13 eV further apart, on average, than r²SCAN does.", "Tauc's line is fitted to the cells' mean r²SCAN spectrum of independent electrons, raised by that much, where α is 30,000 to 200,000 cm⁻¹. α first reaches 10,000 cm⁻¹ at 3.35 eV and 100,000 cm⁻¹ at 4.70 eV.", "The cells' own indices are 2.067, 2.113, 2.078, 2.137, and those cells' mean density is 6.894 g/cm³."]}, "run_times": ["r²SCAN response to a field in our DFT code, 4 runs (99 to 102 atoms): 31 to 37 s each on one H100."]}